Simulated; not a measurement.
{"formula": "Cs3KF4", "space_group": "Cmmm", "property": "electric field gradients and quadrupole couplings", "method": {"name": "r²SCAN", "program": "dft", "known_error": "In our tests on 74 crystals, 83 quadrupole couplings of various elements lay typically 10% from the measured ones, and within 25% four times in five, though small ones can be far off."}, "notes": ["The gradients are for atoms at rest. Vzz is the tensor's principal value of largest size. A coupling is the size of eQVzz/h, for the isotope's tabulated quadrupole moment Q (Stone, IAEA, INDC(NDS)-0833, 2021). A site's number counts its element's sites in the structure's order.", "The remaining notes are on the crystal's structure and ground state.", "The gap of a halide in r²SCAN is typically 25 to 35% too narrow, by our tests."], "caution": "Some of these results are doubtful; see the notes after them.", "structure": {"cell": {"a": 8.298, "b": 11.701, "c": 4.138}, "sites": [["Cs", "2a", 0, 0, 0], ["Cs", "4f", 0.25, 0.25, 0.5], ["K", "2b", 0.5, 0, 0], ["F", "4h", 0.2685, 0, 0.5], ["F", "4i", 0, 0.2627, 0]], "relaxed_in": "r²SCAN", "starting_structure": "a calculated one from the Alexandria database"}, "values": {"sites": {"Cs1": {"Vzz_1e21_V_per_m2": -3.66, "asymmetry": 0.54, "isotope": "133Cs", "quadrupole_coupling_size_MHz": 0.303, "highest_NQR_line_MHz": 0.063}, "Cs2": {"Vzz_1e21_V_per_m2": -6.03, "asymmetry": 0.93, "isotope": "133Cs", "quadrupole_coupling_size_MHz": 0.501, "highest_NQR_line_MHz": 0.097}, "K": {"Vzz_1e21_V_per_m2": 0.88, "asymmetry": 0.1, "Vzz_axis": "along a", "isotope": "39K", "quadrupole_coupling_size_MHz": 1.28, "highest_NQR_line_MHz": 0.643}, "F1": {"Vzz_1e21_V_per_m2": -1.31, "asymmetry": 0.12}, "F2": {"Vzz_1e21_V_per_m2": 1.3, "asymmetry": 0.06}}}, "ground_state": {"method": "r²SCAN", "program": "dft", "energy_above_hull_meV_per_atom": 25, "magnetic_order": "none"}, "notes_on_the_results": {"notes": ["Where the asymmetry is near 1, Vzz's sign and axis say little."]}, "run_times": {"this_property": ["r²SCAN single point with electric field gradients (8 atoms, 224 k-points): 14 s on 4 vCPUs (Intel Xeon)."]}}